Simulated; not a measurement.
{"formula": "HfTa2Rh5", "space_group": "Pbam", "property": "Bader charges", "method": {"name": "r²SCAN, with Bader's analysis of the density", "program": "our DFT code", "known_error": "In our tests on over 100 crystals, our DFT code's and VASP's mean charges of an element differed by 0.01 e in the median, and by about 0.3 e at most, in perchlorates, where our DFT code's match a calculation with all the electrons."}, "notes": ["Sites are numbered by element in the order of the structure's list, and are given only where an element's atoms differ by 0.05 e or more.", "A Bader charge is not an oxidation state: in a salt it's usually smaller, and in an alloy it also counts how the atoms share the space.", "Our own script averages the atoms' charges, and gives any maximum of the density on a bond between two like atoms of a non-metal or metalloid to those atoms.", "Electrons between the atoms, as in an electride, count as an atom's unless the density has a maximum there.", "The values leave out spin–orbit coupling."], "structure": {"cell": {"a": 5.538, "b": 11.03, "c": 4.077}, "sites": [["Hf", "2a", 0, 0, 0], ["Ta", "4h", 0.177, 0.3536, 0.5], ["Rh", "2c", 0, 0.5, 0], ["Rh", "4g", 0.0613, 0.7534, 0], ["Rh", "4h", 0.2082, 0.1154, 0.5]], "relaxed_in": "r²SCAN", "starting_structure": "a calculated one from the Alexandria database"}, "values": {"mean_charges_e": {"Hf": 1.69, "Ta": 1.43, "Rh": -0.91}, "charges_of_unlike_sites_e": {"Rh1": -0.95, "Rh2": -0.8, "Rh3": -1.0}, "mean_basin_volumes_Å3": {"Hf": 12.1, "Ta": 13.3, "Rh": 17.2}}, "ground_state": {"method": "r²SCAN", "program": "our DFT code", "energy_above_hull_meV_per_atom": 85, "magnetic_order": "none"}, "run_times": {"this_property": ["Our DFT code, r²SCAN single point with Bader charges (16 atoms, 378 k-points): 36 s on 16 vCPUs (Intel Xeon)."]}}